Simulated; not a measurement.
{"formula": "Cu2BeSiTe4", "space_group": "I-42m", "property": "point defect", "of": {"defect": "Al on Be's site"}, "method": {"name": "HSE06 supercell at one k-point, with the atoms held where r²SCAN+rVV10 left them after a search in PBEsol, and corrected for its size", "program": "VASP 6.6.1, with our DFT code for the band gap and the permittivities, and pydefect 0.10.1 for the correction", "known_error": "Twenty donors' levels were 0.13 eV from measured ones on average, but the eight deeper than 0.1 eV were 0.3 off and the worst 1.2."}, "notes": ["Charges from +1 to −1 were calculated, in a supercell of 48 atoms whose images lie 10.9 Å apart. There, at one mean-value k-point, away from Γ, VASP relaxed eight defect structures with PBEsol, and then, with r²SCAN+rVV10, the best at each charge that the defect held. A relaxation stops, often at its first step in the second functional, once it is predicted to gain under 4 meV more in the first or 8 meV in the second, and that gain is counted. One that runs out of steps may have up to 50 meV left. The size correction (after Kumagai and Oba) uses a static permittivity of 11.9 to 12.0 by axis.", "Only the nearest neighbours are listed, so longer bonds may be left out.", "The remaining notes are on the crystal's structure and ground state.", "The ground state's two gaps alone don't show whether spin–orbit coupling has inverted the bands.", "r²SCAN+rVV10 puts Cu's and Ag's filled d levels too high, so such a compound's gap is typically 0.6 to 1.1 eV too narrow, and can close.", "With spin–orbit coupling a gap in r²SCAN+rVV10 is usually too narrow, unless the bands are inverted, so it needn't be nearer the real one than the gap without."], "caution": "Some of these results are doubtful; see the notes after them.", "values": {"host_band_gap_eV": 0.82, "stable_charges": [1, 0], "further_charges_may_be_stable": true, "transition_levels": [{"charges": "+1/0", "above_valence_band_eV": null, "below_conduction_band_eV": null}]}, "structure": {"cell": {"a": 5.786, "c": 11.838}, "sites": [["Cu", "4d", 0, 0.5, 0.25], ["Be", "2a", 0, 0, 0], ["Si", "2b", 0, 0, 0.5], ["Te", "8i", 0.244, 0.244, 0.1245]], "relaxed_in": "r²SCAN+rVV10", "starting_structure": "a calculated one, made by putting other elements into a structure from the Materials Project or the Crystallography Open Database and relaxing it with the learned potential PET-OMat"}, "ground_state": {"method": "r²SCAN+rVV10", "program": "our DFT code", "energy_above_hull_meV_per_atom": 33, "magnetic_order": "none"}, "notes_on_the_results": {"notes": ["VASP then ran HSE06 on two of the defect's structures and on the perfect cell, with the atoms held. Those are the states that were stable in r²SCAN or might become so, and the hybrid hasn't tested any other charge. The valence-band top is the perfect cell's highest level, moved by r²SCAN's step from its k-point to the true top, and the gap of 0.8 eV is HSE06's by our DFT code. These values leave out spin–orbit coupling, which narrows the ground state's gap by 0.16 eV.", "As the Fermi level rises through the gap, the defect's charge goes from +1 to 0. (+1/0) isn't settled: at a charge of 0, the search for a trapped electron found only one that has at most a quarter of its orbital on any one atom, and whose depth this method can't give. It isn't known whether the defect can turn negative.", "Counting from the valence-band top, the study from r²SCAN+rVV10's energies, in the same gap, has (+1/0) not settled.", "At a charge of +1, it has 4 Te at 2.63 Å, where Be had 4 Te at 2.48 Å.", "At a charge of −1 the extra electrons spread widely from each of the search's usual starting structures that settled in PBEsol, whose conduction band lies too low. So two distorted starting structures were relaxed again at a k-point where that band lies 0.06 eV higher. None gave a settled structure with those electrons localised in the gap. A DX centre isn't ruled out.", "These further numbers aren't settled. By HSE06's own states, at +1 and 0, (+1/0) lies 0.17 eV inside the conduction band. The energy of an electron in a wide orbital depends on the cell. At its one k-point, the perfect crystal's lowest empty level lies 0.59 eV above the conduction-band bottom, and the electron gains up to 0.11 eV by exchange with itself."]}, "run_times": {"this_property": ["Our DFT code, r²SCAN single point, 2 runs (8 atoms): 6 s (75 k-points) and 17 s (200 k-points) on 4 vCPUs.", "Our DFT code, r²SCAN single point with band energies, 3 runs (8 atoms): from 8 s (5×5×5 k-mesh, bands at 4 k-points) to 18 s (147 k-points, bands at 71 k-points) on 4 vCPUs, summing to 35 s.", "Our DFT code, HSE06 single point with band energies (8 atoms, 75 k-points, bands at 3 k-points): 89 s on 16 vCPUs (AMD EPYC).", "Our DFT code, HSE06 single point (8 atoms, 75 k-points): 22 s on 16 vCPUs (AMD EPYC).", "Our DFT code, r²SCAN DFPT Γ-point phonons, permittivity and Born charges with their ground state (8 atoms, 200 k-points, further k-points of its own for the field's response): 2.7 min on 4 vCPUs (AMD EPYC 9R45).", "pydefect, finite-size charge corrections, 12 runs: 1 to 3 s each on 4 vCPUs (AMD EPYC), summing to 25 s.", "Its runs, timed or not, include those on the perfect crystal, and the semilocal search for the defect's structures."]}}